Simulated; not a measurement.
{"formula": "YFePdSi2", "space_group": "I-4m2", "property": "magnetic moments under pressure", "method": {"name": "r²SCAN, from cells of slightly less and more volume with the shape and atoms relaxed, at 0 K", "program": "dft", "known_error": "In our tests of r²SCAN on three strongly magnetic metals, the net moment's fall with pressure was within 12% of the measured one in two of them, but three times too small in YFe₂, and in 29 crystals whose d ln m/d ln V was 1 or more, another meta-GGA found no magnetic order in half, and typically differed by a factor of two in the rest."}, "notes": ["The remaining notes are on the crystal's structure and ground state.", "r²SCAN puts the magnetic metals Cr, Fe and Co too low in energy beside many of their compounds, so one that has been made can seem unstable, most of all where that element is among its competing phases.", "r²SCAN can give a metal moments that are too large, or that the real one lacks, and can choose the wrong order."], "caution": "Some of these results are doubtful; see the notes after them.", "structure": {"cell": {"a": 4.083, "c": 9.801}, "sites": [["Y", "2a", 0, 0, 0], ["Fe", "2c", 0, 0.5, 0.25], ["Pd", "2d", 0, 0.5, 0.75], ["Si", "4e", 0, 0, 0.377]], "relaxed_in": "r²SCAN", "starting_structure": "a calculated one from the Open Quantum Materials Database"}, "values": {"log_moment_slope_with_log_volume": 1.5, "hydrostatic_bulk_modulus_GPa": 126}, "ground_state": {"method": "r²SCAN", "program": "dft", "energy_above_hull_meV_per_atom": 26, "magnetic_order": "antiferromagnetic"}, "notes_on_the_results": {"notes": ["With 2% less and more volume (steps of 0.02 in ln V), and the shape and atoms relaxed, in the same magnetic order, the pressure changes by +2.62 and −2.42 GPa, which is a bulk modulus of 126 GPa. Each 1% of volume changes a by 0.34% and c by 0.32%.", "The integral of the spin density's size, which is 0.58 μB per atom, changes by −3.15% when squeezed and by +2.85% when stretched, so d ln m/d ln V is 1.50.", "Its elastic constants didn't settle whether the structure is mechanically stable, and these results are for it with its symmetry kept."]}, "run_times": {"this_property": ["r²SCAN relaxation in a fixed cell, 6 runs (10 atoms, 576 k-points, spin-polarised): from 22 s (2 steps) to 2.3 min (3 steps) on 16 vCPUs, summing to 9.0 min."]}}